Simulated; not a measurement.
{"material": "amorphous W₆₅Si₃₅", "nominal_atomic_percent": {"Si": 35.0, "W": 65.0}, "how_its_cells_were_made": "The learned potential PET-MAD-S 1.6 cooled 6 melts of about 100 atoms (starting temperature 2800 to 3200 K) at 31 to 35 K/ps, with its pressure corrected to DFT's, to 45% of their starting temperature, and then to 300 K in a few ps. VASP, in r²SCAN at one k-point, without spin, then relaxed each glass's atoms and volume at 0 K. So fast a quench leaves more disorder than a real glass has, and the composition may really crystallise or unmix.", "cell": "Number 4 of 5. One cell's values scatter about the glass's.", "atoms_in_the_cell": {"Si": 35, "W": 65}, "structure": {"method": "A learned potential's quench, relaxed in r²SCAN by VASP.", "cubic_cell_side_angstrom": 11.453, "positions_angstrom": {"Si": [[10.69, 1.91, 8.06], [0.01, 9.8, 8.68], [4.02, 10.75, 0.05], [10.59, 10.68, 2.29], [7.44, 0.72, 3.87], [7.4, 6.88, 7.27], [5.79, 8.45, 0.26], [6.81, 10.73, 9.93], [2.65, 3.87, 5.62], [2.72, 6.91, 5.73], [1.16, 2.05, 3.26], [9.07, 7.25, 3.73], [2.17, 7.62, 0.44], [1.93, 2.48, 11.22], [9.84, 4.21, 5.2], [9.63, 3.64, 0.57], [4.9, 0.14, 3.86], [0.76, 4.16, 1.24], [0.33, 8.98, 0.08], [4.12, 0.99, 7.33], [2.62, 10.89, 3.05], [6.88, 9.76, 7.62], [2.45, 6.65, 3.15], [3.75, 4.01, 9.56], [5.92, 4.92, 2.44], [8.25, 7.18, 0.04], [0.79, 5.19, 8.94], [5.08, 5.67, 6.32], [5.4, 9.28, 3.95], [10.17, 3.35, 2.92], [2.79, 8.73, 7.77], [10.84, 5.85, 2.25], [10.42, 6.75, 8.46], [8.39, 2.77, 8.53], [10.37, 11.02, 11.13]], "W": [[3.21, 4.06, 2.84], [7.15, 3.3, 0.78], [8.13, 10.98, 5.89], [7.34, 5.75, 4.58], [0.83, 11.14, 4.72], [4.79, 6.84, 4.11], [10.78, 5.97, 11.2], [9.81, 8.52, 10.19], [6.97, 8.24, 9.53], [9.62, 6.59, 6.06], [4.59, 3.37, 7.3], [4.42, 3.58, 0.46], [5.9, 10.66, 1.83], [0.76, 5.43, 6.4], [0.63, 0.77, 9.65], [5.86, 1.04, 11.33], [3.42, 1.33, 1.65], [5.75, 5.75, 8.72], [1.72, 2.9, 7.99], [4.63, 10.29, 8.87], [10.21, 4.29, 7.7], [6.17, 3.23, 9.69], [3.08, 1.35, 4.95], [6.01, 1.65, 5.62], [5.13, 3.93, 4.65], [7.31, 8.48, 5.28], [7.87, 3.3, 3.89], [1.03, 9.01, 2.46], [2.02, 11.23, 7.22], [0.28, 7.2, 4.23], [1.47, 11.16, 0.75], [2.92, 9.29, 4.99], [6.78, 7.61, 2.37], [4.13, 6.34, 1.27], [10.21, 9.35, 4.72], [8.34, 0.95, 1.62], [7.3, 4.24, 6.81], [9.25, 8.79, 7.43], [11.2, 3.36, 10.16], [8.08, 10.01, 0.36], [8.86, 2.02, 6.18], [5.01, 7.98, 7.11], [4.06, 7.63, 10.0], [0.4, 2.39, 5.82], [9.05, 10.98, 8.86], [0.79, 4.53, 3.87], [2.25, 10.07, 9.88], [3.03, 5.91, 8.11], [8.78, 1.59, 10.62], [5.69, 2.15, 2.69], [9.92, 8.16, 1.68], [3.61, 1.36, 9.72], [6.61, 1.01, 8.16], [8.4, 5.43, 1.84], [6.21, 5.79, 11.28], [10.72, 11.25, 6.72], [1.15, 7.64, 9.53], [0.56, 8.55, 6.53], [5.07, 10.51, 6.12], [8.16, 9.9, 3.17], [10.01, 0.92, 3.97], [3.82, 8.89, 2.01], [11.17, 1.68, 1.07], [2.24, 5.26, 11.05], [8.48, 4.79, 10.04]]}}, "density": {"method": "The volume that VASP's r²SCAN gave after the learned potential's quench.", "known_error": "Against 31 measured amorphous metals it was 3% high on average, and its root-mean-square error in a change was 9%.", "g_per_cm3": 14.3}, "resistivity": {"method": "Calculated by the Kubo–Greenwood formula, in r²SCAN without spin, by our plane-wave PAW DFT code, at 500 eV on a shifted 3×3×3 mesh. The formula's delta function is broadened to a half-width of 0.1 eV at 1/e of its height. The conductivity is averaged over the axes. The structure is VASP's relaxed one, with no thermal motion, so the temperature enters only by the Fermi function. Spin–orbit coupling, localisation beyond the cell, and a real sample's impurities, voids and surfaces are left out.", "known_error": "It narrowly missed our bar on 93 measured amorphous metals with under 40% of Mn, Fe and Co. It was about 10% low on average, and the root-mean-square error of the logarithm was 26% (32% among films), against 53% for one constant. By a split made afterwards, the 71 that are based on transition metals give 21% against 28%, with 83% of clearly different pairs in the right order, where our bar is 85%. All ten that measure over 300 µΩ cm came out at 0.4 to 0.7 of that. Only one of the 93 held nitrogen, and none was a boride or phosphide of an early transition metal.", "cautions": ["Some of these results are doubtful; see the notes after them."], "at_300_k_microohm_cm": 165.0, "at_other_broadenings_microohm_cm": {"0.05 eV": 168.0, "0.2 eV": 171.0, "0.4 eV": 164.0}, "notes_on_the_results": {"cautions": ["In this cell, the program found no broadening at which the conductivity is level at 300 K.", "Among the checked alloys that were calculated at 100 to 200 µΩ cm, one constant did as well as this method (22%), so a small difference from another such alloy may not be real."]}}, "density_of_states": {"method": "Our sums over the same levels, in r²SCAN without spin, by our plane-wave PAW DFT code, each broadened by exp(−x²/s²) with s = 0.15 eV, and counting both spins.", "known_error": "It wasn't checked against measurements. A measured Sommerfeld coefficient is larger than the bare one, by the electrons' coupling to vibrations and spins.", "at_the_fermi_level_per_ev_and_atom": 0.52}, "run_times": ["r²SCAN ground state and Kubo–Greenwood sums in our DFT code (100 atoms): 194 s on 16 vCPUs (AMD EPYC)."]}